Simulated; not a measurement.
{"material": "P6/mmm VB₂(10-11) on Fm-3m VH₂(111)", "family": "joints between two conductors", "design": {"substrate": "VH2", "film": "VB2", "fit": 1}, "method": "One abrupt interface between two stoichiometric slabs in vacuum, at 0 K, with the film strained to the substrate. Indices are on the axes of each space group's standard setting. Each crystal was relaxed beforehand in r²SCAN+rVV10 in VASP. The learned potential PET-MAD ranked its faces and endings, and with D3 chose the arrangement, and but for magnetic metals and some other magnets set the film's thinning and inner displacements and each slab's far face, which DFT holds as they are. r²SCAN+rVV10 in our DFT code (PAW, 480 eV, dipole correction) relaxed up to 6 Å on each side of the interface, and the same atoms of each slab alone, for up to three pairs of endings. The values are those of the pair with the highest work of separation less the cost of its two cuts, which is the potential's less what the bare slabs gain in DFT.", "check_against_measurements": {"summary": "The works were compared with published values for 30 pairs. The 6 pairs of solid elements, whose values rest on estimated surface energies, were 0.27 J/m² off (root mean square), but the 24 of a metal on a carbide, nitride or boride, mostly measured as liquid drops and then raised by 28% (the median by which the solid metals' calculated surface energies exceed their liquids' measured surface tensions), were 1.3 J/m² too high on average, and their differences hardly beat predicting none (1.15 against 1.26 J/m²). The work functions of 41 faces, nearly all of elements, were 0.31 eV off, and 0.11 eV too low on average. Works between other compounds, and the distance, are unchecked. About a fifth of the library was added after this comparison: most of its magnets, ordered alloys and semimetals, every crystal of over 24 atoms, and those with Pr, Nd or a noble gas.", "properties": {"work of separation": {"bar": "missed, with an error in a change of 1.18 J/m², against a bar of 0.45 and 1.44 for predicting no change", "least_change_taken_as_resolved": "1.45 J/m²"}, "contact potential": {"bar": "missed, with an error in a change of 0.41 eV, against a bar of 0.30 and 0.82 for predicting no change", "least_change_taken_as_resolved": "0.45 eV"}}}, "warnings": ["VH₂ is taken to have no magnetic order, and so has no spin here, whether or not r²SCAN would give it a moment.", "Nothing tests how far the two crystals would react in time, or whether this interface could be grown. Other faces, endings or oxygen contents can give very different values."], "substrate": {"formula": "VH2", "space_group": "Fm-3m", "lattice_lengths_A": [4.182, 4.182, 4.182], "face": "(111)", "cells_in_the_ending": 1, "outer_planes_before_relaxing": "H, V at 0.6 Å, H at 1.2 Å, H at 2.4 Å", "on_the_relaxed_bare_face": "each element's outermost atom lies at a depth of 0.0 Å for H and 0.8 Å for V", "bare_work_function_eV": 4.55}, "film": {"formula": "VB2", "space_group": "P6/mmm", "lattice_lengths_A": [2.986, 2.986, 3.008], "face": "(10-11)", "cells_in_the_ending": 1, "outer_planes_before_relaxing": "B, V at 0.3 Å, B at 0.7 Å, B at 2.0 Å", "on_the_relaxed_bare_face": "each element's outermost atom lies at a depth of 0.0 Å for B and 0.4 Å for V", "note": "The lattice lengths are the unstrained crystal's, and the bare levels the strained film's.", "bare_work_function_eV": 4.74}, "fit": "4 cells of VB₂(10-11) on 6 of VH₂(111), with [1-210] along [10-1], in 45.4 Å² and 144 atoms; the film is strained by −1.0% and −3.2% in the plane and +0.9% along its normal", "values": {"work_of_separation_J_per_m2": 2.34, "shortest_distance_across_A": 1.38, "contact_potential_eV": 0.19}, "standard_errors": {}, "definitions": {"work_of_separation_J_per_m2": "The energy to part the interface into two relaxed slabs, with the film still strained.", "shortest_distance_across_A": "The shortest distance between an atom of the substrate and one of the film.", "contact_potential_eV": "The film's work function less the substrate's, on the bare faces that join."}, "search": ["the learned potential PET-MAD, with D3's dispersion, relaxed 32 placings, and has a work of separation of 3.13 J/m² for this one", "VH₂ ends, before relaxing and in one cell of its face, in H, V at 0.6 Å, H at 1.2 Å, H at 2.4 Å", "VB₂ ends, before relaxing and in one cell of its face, in B, V at 0.3 Å, B at 0.7 Å, B at 2.0 Å"], "other_endings": [], "bonding": "shortest distance across 1.38 Å (B–H, the film's atom first); contacts within 1.17 times their covalent radii and 0.7 Å of both atoms' shortest: V–H 4.4 per nm² at 1.83–1.93 Å, B–V 17.6 per nm² at 2.14–2.44 Å, V–V 6.6 per nm² at 2.80–2.91 Å", "structure": {"cell_A": [[2.957, 0.0, 0.0], [0.0, 15.365, 0.0], [0.0, 0.0, 33.6]], "symbols": "H V H H V H H V H H V H H V H H V H H V H H V H H V H H V H H V H H V H H V H H V H H V H H V H H V H H V H H V H H V H H V H H V H H V H H V H B V B B V B B V B B V B B V B B V B B V B B V B B V B B V B B V B B V B B V B B V B B V B B V B B V B B V B B V B B V B B V B B V B B V B B V B", "substrate_atoms": 72, "positions_from_the_learned_potential_A": [[0.0, 1.7, 6.6], [0.0, 15.36, 7.37], [1.48, 0.84, 7.9], [2.96, 15.36, 9.11], [1.48, 0.85, 9.72], [2.95, 1.7, 10.31], [1.48, 0.81, 11.55], [0.0, 1.67, 12.12], [2.96, 0.01, 12.87], [0.01, 1.77, 13.89], [2.96, 0.14, 14.87], [1.48, 1.2, 15.19], [1.48, 4.26, 6.6], [1.48, 2.55, 7.37], [2.96, 3.41, 7.9], [1.48, 2.56, 9.11], [2.95, 3.41, 9.72], [1.48, 4.27, 10.31], [0.0, 3.39, 11.51], [1.48, 4.27, 12.03], [1.48, 2.55, 12.6], [1.48, 4.35, 13.78], [1.5, 2.69, 14.38], [0.01, 3.54, 14.99], [0.0, 6.82, 6.6], [0.0, 5.11, 7.37], [1.48, 5.97, 7.9], [2.96, 5.12, 9.11], [1.48, 5.97, 9.72], [2.95, 6.83, 10.31], [1.48, 6.0, 11.5], [2.96, 6.86, 12.08], [0.0, 5.14, 12.55], [2.95, 6.83, 13.84], [0.0, 5.14, 14.34], [1.48, 5.87, 15.09], [1.48, 9.38, 6.6], [1.48, 7.67, 7.37], [2.96, 8.53, 7.9], [1.48, 7.68, 9.11], [2.95, 8.53, 9.72], [1.48, 9.39, 10.31], [2.95, 8.56, 11.51], [1.47, 9.39, 12.09], [1.48, 7.69, 12.66], [1.48, 9.28, 13.84], [1.48, 7.58, 14.56], [2.96, 8.49, 14.97], [0.0, 11.94, 6.6], [0.0, 10.23, 7.37], [1.48, 11.09, 7.9], [2.96, 10.24, 9.11], [1.48, 11.1, 9.72], [2.95, 11.95, 10.31], [1.47, 11.12, 11.54], [2.95, 11.97, 12.18], [2.95, 10.23, 12.67], [2.95, 11.89, 13.96], [2.95, 10.15, 14.47], [1.47, 10.8, 15.02], [1.48, 14.5, 6.6], [1.48, 12.8, 7.37], [2.96, 13.65, 7.9], [1.48, 12.8, 9.11], [2.95, 13.66, 9.72], [1.48, 14.51, 10.31], [2.96, 13.68, 11.59], [1.48, 14.51, 12.26], [1.47, 12.8, 12.86], [1.48, 14.55, 14.1], [1.47, 12.65, 14.8], [2.95, 13.66, 15.18], [2.95, 4.71, 27.0], [2.95, 2.44, 26.55], [1.47, 4.09, 26.56], [1.47, 3.08, 25.04], [2.95, 4.72, 24.67], [2.95, 2.52, 24.38], [1.47, 5.28, 23.06], [1.47, 3.09, 22.73], [2.95, 4.74, 22.4], [2.95, 3.65, 21.08], [1.47, 5.3, 20.77], [1.47, 3.11, 20.43], [2.95, 5.85, 19.12], [2.95, 3.66, 18.79], [1.47, 5.3, 18.44], [1.47, 4.21, 17.07], [2.95, 5.91, 16.88], [2.95, 3.68, 16.38], [1.47, 0.87, 27.0], [1.47, 13.97, 26.55], [2.95, 0.25, 26.56], [2.95, 14.6, 25.04], [1.47, 0.88, 24.67], [1.47, 14.05, 24.38], [2.95, 1.44, 23.06], [2.95, 14.61, 22.73], [1.47, 0.9, 22.4], [1.47, 15.17, 21.08], [2.95, 1.46, 20.77], [2.95, 14.63, 20.45], [1.47, 2.01, 19.12], [1.47, 15.18, 18.81], [2.95, 1.46, 18.46], [2.95, 0.37, 17.12], [1.47, 2.0, 16.91], [1.47, 15.11, 16.5], [2.95, 12.39, 27.0], [2.95, 10.13, 26.55], [1.47, 11.77, 26.56], [1.47, 10.76, 25.04], [2.95, 12.4, 24.67], [2.95, 10.2, 24.38], [1.47, 12.96, 23.06], [1.47, 10.77, 22.73], [2.95, 12.42, 22.4], [2.95, 11.33, 21.08], [1.47, 12.98, 20.78], [1.47, 10.8, 20.44], [2.95, 13.53, 19.16], [2.95, 11.35, 18.8], [1.47, 12.98, 18.49], [1.47, 11.95, 17.07], [2.95, 13.57, 17.0], [2.95, 11.43, 16.36], [1.47, 8.55, 27.0], [1.47, 6.29, 26.55], [2.95, 7.93, 26.56], [2.95, 6.92, 25.04], [1.47, 8.56, 24.67], [1.47, 6.36, 24.38], [2.95, 9.12, 23.06], [2.95, 6.93, 22.73], [1.47, 8.58, 22.4], [1.47, 7.49, 21.08], [2.95, 9.14, 20.78], [2.95, 6.94, 20.44], [1.47, 9.72, 19.13], [1.47, 7.52, 18.84], [2.95, 9.18, 18.49], [2.95, 8.09, 17.18], [1.47, 9.71, 16.9], [1.47, 7.53, 16.66]], "relaxed_positions_A": [[0.0, 1.7, 6.6], [0.0, 15.36, 7.37], [1.48, 0.84, 7.9], [2.96, 15.36, 9.11], [1.48, 0.85, 9.72], [2.95, 1.7, 10.31], [1.48, 0.79, 11.54], [-0.0, 1.63, 12.13], [2.95, -0.02, 12.91], [0.0, 1.77, 13.93], [2.95, 0.17, 14.92], [1.48, 1.21, 15.22], [1.48, 4.26, 6.6], [1.48, 2.55, 7.37], [2.96, 3.41, 7.9], [1.48, 2.56, 9.11], [2.95, 3.41, 9.72], [1.48, 4.27, 10.31], [-0.0, 3.35, 11.5], [1.48, 4.25, 12.04], [1.48, 2.52, 12.62], [1.48, 4.34, 13.79], [1.49, 2.71, 14.39], [0.01, 3.55, 15.01], [0.0, 6.82, 6.6], [0.0, 5.11, 7.37], [1.48, 5.97, 7.9], [2.96, 5.12, 9.11], [1.48, 5.97, 9.72], [2.95, 6.83, 10.31], [1.48, 5.99, 11.5], [2.95, 6.85, 12.08], [-0.0, 5.13, 12.54], [2.95, 6.83, 13.86], [-0.0, 5.12, 14.29], [1.48, 5.83, 15.07], [1.48, 9.38, 6.6], [1.48, 7.67, 7.37], [2.96, 8.53, 7.9], [1.48, 7.68, 9.11], [2.95, 8.53, 9.72], [1.48, 9.39, 10.31], [2.95, 8.56, 11.52], [1.48, 9.4, 12.11], [1.48, 7.69, 12.68], [1.47, 9.28, 13.88], [1.48, 7.56, 14.56], [2.95, 8.46, 14.99], [0.0, 11.94, 6.6], [0.0, 10.23, 7.37], [1.48, 11.09, 7.9], [2.96, 10.24, 9.11], [1.48, 11.1, 9.72], [2.95, 11.95, 10.31], [1.48, 11.13, 11.53], [2.95, 11.98, 12.17], [2.95, 10.25, 12.69], [2.95, 11.91, 13.98], [2.95, 10.15, 14.49], [1.47, 10.84, 14.98], [1.48, 14.5, 6.6], [1.48, 12.8, 7.37], [2.96, 13.65, 7.9], [1.48, 12.8, 9.11], [2.95, 13.66, 9.72], [1.48, 14.51, 10.31], [2.95, 13.68, 11.56], [1.48, 14.49, 12.24], [1.48, 12.79, 12.9], [1.48, 14.57, 14.14], [1.47, 12.59, 14.87], [2.95, 13.66, 15.21], [2.95, 4.74, 27.09], [2.95, 2.47, 26.64], [1.47, 4.12, 26.65], [1.47, 3.11, 25.13], [2.95, 4.75, 24.76], [2.95, 2.55, 24.47], [1.47, 5.31, 23.15], [1.47, 3.12, 22.83], [2.95, 4.77, 22.5], [2.95, 3.68, 21.18], [1.47, 5.32, 20.86], [1.47, 3.13, 20.51], [2.95, 5.87, 19.19], [2.95, 3.68, 18.88], [1.47, 5.32, 18.52], [1.47, 4.24, 17.12], [2.95, 5.94, 16.97], [2.95, 3.73, 16.39], [1.47, 0.9, 27.09], [1.47, 14.0, 26.64], [2.95, 0.28, 26.65], [2.95, 14.63, 25.13], [1.47, 0.9, 24.76], [1.47, 14.07, 24.47], [2.95, 1.47, 23.15], [2.95, 14.64, 22.83], [1.47, 0.93, 22.5], [1.47, 15.2, 21.18], [2.95, 1.48, 20.86], [2.95, 14.66, 20.52], [1.47, 2.04, 19.19], [1.47, 15.2, 18.87], [2.95, 1.49, 18.52], [2.95, 0.39, 17.17], [1.47, 2.04, 16.96], [1.47, 15.15, 16.57], [2.95, 12.42, 27.09], [2.95, 10.16, 26.64], [1.47, 11.8, 26.65], [1.47, 10.79, 25.13], [2.95, 12.43, 24.76], [2.95, 10.23, 24.47], [1.47, 12.99, 23.15], [1.47, 10.8, 22.83], [2.95, 12.45, 22.5], [2.95, 11.36, 21.18], [1.47, 13.01, 20.86], [1.47, 10.82, 20.52], [2.95, 13.55, 19.23], [2.95, 11.35, 18.85], [1.47, 12.99, 18.55], [1.47, 11.95, 17.14], [2.95, 13.58, 17.03], [2.95, 11.41, 16.42], [1.47, 8.58, 27.09], [1.47, 6.32, 26.64], [2.95, 7.96, 26.65], [2.95, 6.95, 25.13], [1.47, 8.59, 24.76], [1.47, 6.39, 24.47], [2.95, 9.15, 23.15], [2.95, 6.96, 22.83], [1.47, 8.61, 22.5], [1.47, 7.52, 21.18], [2.95, 9.17, 20.86], [2.95, 6.97, 20.52], [1.47, 9.72, 19.21], [1.47, 7.52, 18.91], [2.95, 9.19, 18.55], [2.95, 8.1, 17.23], [1.47, 9.73, 16.96], [1.47, 7.54, 16.71]], "largest_force_eV_per_A": 0.045}, "run_times": ["structure search with the learned potential PET-MAD and D3 (144 atoms): 257 s on 16 vCPUs (AMD EPYC).", "r²SCAN+rVV10 relaxation of a slab in our DFT code, 3 runs (72 to 144 atoms): 44 to 196 s each on 16 vCPUs (Intel Xeon).", "r²SCAN+rVV10 single point of a slab in our DFT code, 3 runs (72 to 144 atoms): 39 to 159 s each on 16 vCPUs (Intel Xeon)."]}